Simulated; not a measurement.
{"molecule": "NbCl5(py)", "what": "How pentachloro(pyridine)niobium ionises, takes up an electron and breaks into ions, in the gas", "formula": "C5H5Cl5NNb", "ligands": {"py": "pyridine"}, "about": "Each species is calculated as one molecule in vacuum, in its lowest form found. Molecules are chosen to fill series, and some have never been made.", "series": ["The ions of MCl5(py), in the gas", "The ions of NbCl5L (L neutral), in the gas", "Ions by the loss of Cl from MCl5(py), in the gas", "Ions by the loss of Cl from NbCl5L (L neutral), in the gas", "Ions by the loss of py from MCl5(py), in the gas", "Ions by the loss of L from NbCl5L (L neutral), in the gas"], "method": {"program": "PySCF 2.15.1, with density fitting. Our own code converges most of its orbitals, by direct minimisation, moves the atoms, and does some of its sums in a faster order.", "structures": "Relaxed in ωB97X-D3(BJ) and def2-TZVP (def2-SVP on C and H past 12 atoms), with core potentials beyond Kr, and with diffuse s and p functions for an anion. Differences of its forces gave the harmonic vibrations. Hirshfeld's charges and spins rest on spherical, spin-restricted Hartree–Fock atoms in their ground configurations, with fractional fillings.", "search": "A neutral's shapes, conformers and spins were searched with the learned potential OrbMol-v2, and then with DFT. Each ion was relaxed in its likely spins, first in def2-SVP, from the neutral's structure, from forms that the potential proposed and, with up to 8 atoms, from stretched and bent ones. It's the lowest form that any start reached, even if its bonds changed. Other isomers weren't searched for, and may lie lower.", "energies": "Differences of single points on those structures, with all electrons and scalar relativity (X2C), in x2c-TZVPPall with diffuse s, p and d functions (on H, x2c-TZVPall with a diffuse s). Each electronic state is the lowest found in ωB97X-D3(BJ), and the other methods start from it. Open shells are unrestricted, and so is a singlet where that was found to lower it. The main method is ωB97M-V, whose VV10 term is added after convergence, and B2GP-PLYP is a double hybrid. Each species has the spin that is lowest in ωB97M-V, unless all three other functionals put another lower. PBE0, and r²SCAN more so, tend to spread a hole or an extra electron too widely, which makes such ions too stable. An anion counts only if it holds its electron, in ωB97M-V and at its own structure, since the energy of one that doesn't depends on the basis.", "shared_terms": "Every method's value includes the same spin–orbit shift, from two-component X2C with Boettger's screening, in a split-valence basis, with 30% exact and 70% non-collinear Slater exchange, whose spin part is scaled where a transition metal's spin would otherwise change. In tests that scaling itself lowered a state by up to 0.14 eV (2% of an ionisation energy), and which states had it isn't recorded. The shift can also miss much of a degenerate level's lowering, which matters most in small radicals of heavy metals. Adiabatic values and thresholds are for 0 K, with the same unscaled zero-point energies. Vertical ones have none. An affinity is positive where the anion lies below the neutral.", "neutrals_whose_search_was_refined_in_PBE0-D3(BJ)_in_dft": ["NbCl5(py)", "NbCl5", "pyridine"]}, "checks_against_measurements": ["On 24 measured vertical ionisation energies of transition metals' compounds (d⁰ and d¹⁰ halides and oxides, metallocenes and two carbonyls), ωB97M-V is off by a mean of 0.22 eV (2.3%), which passes the limit of 5% that was set beforehand, as do its trends. It had no case like this one, so this counts as unchecked.", "On 23 measured adiabatic ionisation energies of transition metals' compounds (small oxides, carbonyls, Cp compounds and three monofluorides), ωB97M-V is off by a mean of 0.22 eV (2.9%), which passes the limit of 5% that was set beforehand, as do its trends. It had no case like this one, so this counts as unchecked.", "On 36 measured adiabatic electron affinities of transition metals' compounds (mostly oxides and carbonyls, with only two halides), ωB97M-V is off by a mean of 0.20 eV (9.8%), which passes the limit of 12% that was set beforehand, as do its trends. It had no case like this one, so this counts as unchecked.", "On 14 measured vertical detachment energies (two thirds of them of metal halides' closed-shell anions), ωB97M-V is off by a mean of 0.13 eV (2.7%), but that is too few to judge. It gave no value for 1 more. Its mean signed error is -2.0%, and its largest is 0.22 eV. Its differences between related molecules are 17% off, and 5 of the 5 that are clearly not zero have the right sign. The other methods' mean errors are PBE0-D3(BJ) 11.1% on 14, r²SCAN-D4 15.0% on 14, B2GP-PLYP-D3(BJ) 5.4% on 14, CCSD(T) 1.2% on 14.", "On 16 measured thresholds of dissociative ionisation (of halomethanes, three hydrides and three carbonyls), ωB97M-V is off by a mean of 0.25 eV (2.1%), which passes the limit of 3% that was set beforehand, as do its trends. It had no case like this one, so this counts as unchecked.", "Vertical affinities and the other thresholds have no check of their own."], "check_of_the_search": "120 of these molecules, of up to 25 atoms, were drawn at random and calculated again from other starts, with twice the search. Of 63 main-group ones, 59 kept their ionisation energies and adiabatic affinity within 0.05 eV (about 0.5% of an ionisation energy), and in 1 a value changed by over 0.2 eV or only one search found the ion. Of 57 with a transition metal, 54 kept their ionisation energies and adiabatic affinity within 0.05 eV (about 0.5% of an ionisation energy), and in none a value changed by over 0.2 eV or only one search found the ion.", "check_in_a_second_code": "Psi4 1.11 repeated ωB97M-V's single points for 56 small molecules drawn at random, from its own first guess and with no search for the electronic state. Of 99 adiabatic ionisation energies and affinities, 88 agree within 0.02 eV (about 0.2% of an ionisation energy, or 1% of an affinity), and 9 differ by over 0.1 eV. In 8 of those Psi4's total energies are the higher, as they would be if it stopped in a higher state. The median difference is 0.3 meV. ", "ionisation": {"vertical_ionisation_energy": {"eV": {"ωB97M-V": 10.29, "PBE0-D3(BJ)": 9.79, "r²SCAN-D4": 9.47, "B2GP-PLYP-D3(BJ)": 10.36}, "agreement": "They agree on its sign, and span 0.89 eV (9% of ωB97M-V's).", "of_which_eV": {"spin–orbit": 0.0}}, "adiabatic_ionisation_energy": {"eV": {"ωB97M-V": 9.4, "PBE0-D3(BJ)": 9.23, "r²SCAN-D4": 9.22, "B2GP-PLYP-D3(BJ)": 9.35}, "agreement": "They agree on its sign, and span 0.18 eV (2% of ωB97M-V's).", "of_which_eV": {"zero-point": 0.0, "spin–orbit": 0.0}}, "the_ion's_relaxation_from_the_neutral's_structure_in_ωB97M-V_eV": -0.89, "the_orbital_that_is_emptied_in_ωB97M-V": {"percent_on": {"C 2p": 87, "Cl 3p": 10}, "rms_radius_Å": 2.1, "without_that_electron_it_is_a": "doublet"}}, "attachment": {"vertical_electron_affinity": {"eV": {"ωB97M-V": 2.63, "PBE0-D3(BJ)": 2.44, "r²SCAN-D4": 2.29, "B2GP-PLYP-D3(BJ)": 2.28}, "agreement": "They agree on its sign, and span 0.35 eV (13% of ωB97M-V's).", "of_which_eV": {"spin–orbit": 0.01}}, "adiabatic_electron_affinity": {"eV": {"ωB97M-V": 3.07, "PBE0-D3(BJ)": 2.79, "r²SCAN-D4": 2.64, "B2GP-PLYP-D3(BJ)": 2.69}, "agreement": "They agree on its sign, and span 0.43 eV (14% of ωB97M-V's).", "of_which_eV": {"zero-point": 0.04, "spin–orbit": 0.01}}, "anion's_vertical_detachment_energy": {"eV": {"ωB97M-V": 3.3, "PBE0-D3(BJ)": 3.01, "r²SCAN-D4": 2.76, "B2GP-PLYP-D3(BJ)": 2.88}, "agreement": "They agree on its sign, and span 0.54 eV (16% of ωB97M-V's).", "of_which_eV": {"spin–orbit": 0.01}}, "the_ion's_relaxation_from_the_neutral's_structure_in_ωB97M-V_eV": -0.4, "the_extra_electron's_orbital_in_the_relaxed_anion_in_ωB97M-V": {"percent_on": {"Nb 4d": 69, "Cl 3p": 24, "beyond the free atoms' filled and partly filled shells": 6}, "rms_radius_Å": 1.7, "without_that_electron_it_is_a": "singlet"}}, "breaking": {"a_threshold_is": "The least energy that an electron has to bring, for two parts at rest in their lowest forms. An ion can appear later than that, since no barrier or rate of breaking is calculated, and attachment happens only at the molecule's resonances, which aren't calculated either. A negative threshold means that the step gives out energy. To break a bond into neutrals or an ion pair, an electron usually has to excite the molecule first, which can take several eV more than the energy given. Only the breaks that are listed were calculated, and another, such as one within a ligand or the loss of H2 or HX, may need less.", "breaks": [{"parts": [{"species": "NbCl4(py)", "name": "tetrachloro(pyridine)niobium", "spins": {"NbCl4(py)": "doublet", "NbCl4(py)⁺": "singlet", "NbCl4(py)⁻": "triplet"}, "in_ωB97M-V_eV": {"adiabatic ionisation energy": 7.24, "adiabatic electron affinity": 2.3}}, {"species": "Cl", "name": "chlorine atom", "spins": {"Cl": "doublet", "Cl⁺": "triplet", "Cl⁻": "singlet"}, "in_ωB97M-V_eV": {"adiabatic ionisation energy": 12.99, "adiabatic electron affinity": 3.59}}], "thresholds": [{"bond dissociation energy at 0 K": "NbCl5(py) → NbCl4(py) + Cl", "eV": {"ωB97M-V": 2.79, "PBE0-D3(BJ)": 2.94, "r²SCAN-D4": 3.19, "B2GP-PLYP-D3(BJ)": 3.1}, "agreement": "They agree on its sign, and span 0.40 eV (14% of ωB97M-V's).", "of_which_eV": {"zero-point": -0.06, "spin–orbit": -0.04}}, {"dissociative ionisation": "e⁻ + NbCl5(py) → NbCl4(py)⁺ + Cl + 2 e⁻", "eV": {"ωB97M-V": 10.03, "PBE0-D3(BJ)": 9.97, "r²SCAN-D4": 10.04, "B2GP-PLYP-D3(BJ)": 10.0}, "agreement": "They agree on its sign, and span 0.07 eV (1% of ωB97M-V's).", "of_which_eV": {"zero-point": -0.03, "spin–orbit": -0.04}, "dissociation_energy_of_NbCl5(py)⁺_into_these_in_ωB97M-V_eV": 0.63}, {"dissociative ionisation": "e⁻ + NbCl5(py) → NbCl4(py) + Cl⁺ + 2 e⁻", "eV": {"ωB97M-V": 15.77, "PBE0-D3(BJ)": 15.91, "r²SCAN-D4": 16.22, "B2GP-PLYP-D3(BJ)": 15.98}, "agreement": "They agree on its sign, and span 0.45 eV (3% of ωB97M-V's).", "of_which_eV": {"zero-point": -0.06, "spin–orbit": -0.02}, "dissociation_energy_of_NbCl5(py)⁺_into_these_in_ωB97M-V_eV": 6.37}, {"dissociative attachment": "e⁻ + NbCl5(py) → NbCl4(py)⁻ + Cl", "eV": {"ωB97M-V": 0.48, "PBE0-D3(BJ)": 0.74, "r²SCAN-D4": 1.01, "B2GP-PLYP-D3(BJ)": 1.0}, "agreement": "They agree on its sign, and span 0.53 eV (110% of ωB97M-V's).", "of_which_eV": {"zero-point": -0.09, "spin–orbit": -0.04}, "dissociation_energy_of_NbCl5(py)⁻_into_these_in_ωB97M-V_eV": 3.55}, {"dissociative attachment": "e⁻ + NbCl5(py) → NbCl4(py) + Cl⁻", "eV": {"ωB97M-V": -0.8, "PBE0-D3(BJ)": -0.58, "r²SCAN-D4": -0.38, "B2GP-PLYP-D3(BJ)": -0.41}, "agreement": "They agree on its sign, and span 0.42 eV (53% of ωB97M-V's).", "of_which_eV": {"zero-point": -0.06, "spin–orbit": 0.0}, "dissociation_energy_of_NbCl5(py)⁻_into_these_in_ωB97M-V_eV": 2.27}, {"ion pair": "e⁻ + NbCl5(py) → NbCl4(py)⁺ + Cl⁻ + e⁻", "eV": {"ωB97M-V": 6.45, "PBE0-D3(BJ)": 6.45, "r²SCAN-D4": 6.47, "B2GP-PLYP-D3(BJ)": 6.49}, "agreement": "They agree on its sign, and span 0.04 eV (1% of ωB97M-V's).", "of_which_eV": {"zero-point": -0.03, "spin–orbit": 0.0}}]}, {"parts": [{"species": "NbCl5", "name": "niobium pentachloride", "spins": {"NbCl5": "singlet", "NbCl5⁺": "doublet", "NbCl5⁻": "doublet"}, "in_ωB97M-V_eV": {"adiabatic ionisation energy": 10.2, "adiabatic electron affinity": 3.42}}, {"species": "pyridine", "name": "pyridine", "spins": {"pyridine": "singlet", "pyridine⁺": "doublet"}, "in_ωB97M-V_eV": {"adiabatic ionisation energy": 9.12}, "notes": ["No form of pyridine⁻ was found that holds its electron and lies less than 1 eV above pyridine, in ωB97X-D3(BJ) and without zero-point energy."]}], "thresholds": [{"bond dissociation energy at 0 K": "NbCl5(py) → NbCl5 + pyridine", "eV": {"ωB97M-V": 1.15, "PBE0-D3(BJ)": 1.11, "r²SCAN-D4": 1.1, "B2GP-PLYP-D3(BJ)": 1.26}, "agreement": "They agree on its sign, and span 0.16 eV (14% of ωB97M-V's).", "of_which_eV": {"zero-point": -0.07, "spin–orbit": 0.0}}, {"dissociative ionisation": "e⁻ + NbCl5(py) → NbCl5⁺ + pyridine + 2 e⁻", "eV": {"ωB97M-V": 11.35, "PBE0-D3(BJ)": 11.15, "r²SCAN-D4": 11.11, "B2GP-PLYP-D3(BJ)": 11.41}, "agreement": "They agree on its sign, and span 0.30 eV (3% of ωB97M-V's).", "of_which_eV": {"zero-point": -0.07, "spin–orbit": 0.0}, "dissociation_energy_of_NbCl5(py)⁺_into_these_in_ωB97M-V_eV": 1.95}, {"dissociative ionisation": "e⁻ + NbCl5(py) → NbCl5 + pyridine⁺ + 2 e⁻", "eV": {"ωB97M-V": 10.27, "PBE0-D3(BJ)": 10.06, "r²SCAN-D4": 9.91, "B2GP-PLYP-D3(BJ)": 10.39}, "agreement": "They agree on its sign, and span 0.48 eV (5% of ωB97M-V's).", "of_which_eV": {"zero-point": -0.13, "spin–orbit": 0.0}, "dissociation_energy_of_NbCl5(py)⁺_into_these_in_ωB97M-V_eV": 0.87}, {"dissociative attachment": "e⁻ + NbCl5(py) → NbCl5⁻ + pyridine", "eV": {"ωB97M-V": -2.27, "PBE0-D3(BJ)": -2.04, "r²SCAN-D4": -1.86, "B2GP-PLYP-D3(BJ)": -1.81}, "agreement": "They agree on its sign, and span 0.46 eV (20% of ωB97M-V's).", "of_which_eV": {"zero-point": -0.11, "spin–orbit": -0.01}, "dissociation_energy_of_NbCl5(py)⁻_into_these_in_ωB97M-V_eV": 0.8}, {"ion pair": "e⁻ + NbCl5(py) → NbCl5⁻ + pyridine⁺ + e⁻", "eV": {"ωB97M-V": 6.85, "PBE0-D3(BJ)": 6.9, "r²SCAN-D4": 6.96, "B2GP-PLYP-D3(BJ)": 7.31}, "agreement": "They agree on its sign, and span 0.46 eV (7% of ωB97M-V's).", "of_which_eV": {"zero-point": -0.16, "spin–orbit": -0.01}}]}], "notes": ["In ωB97M-V the lowest dissociative ionisation here is e⁻ + NbCl5(py) → NbCl4(py)⁺ + Cl + 2 e⁻, at 10.03 eV. Another is lower in r²SCAN-D4.", "In ωB97M-V the lowest dissociative attachment here is e⁻ + NbCl5(py) → NbCl5⁻ + pyridine, at -2.27 eV. It's the lowest in the other methods too."]}, "structures": [{"species": "NbCl5(py)", "spin": "singlet", "in_ωB97X-D3(BJ)": {"parts": [{"part": "Nb", "count": 1, "Hirshfeld_charge_e": 0.71}, {"part": "Cl", "count": 4, "distances_Å": {"Nb–Cl": 2.317}, "Hirshfeld_charge_e": -0.2}, {"part": "Cl", "count": 1, "distances_Å": {"Nb–Cl": 2.253}, "Hirshfeld_charge_e": -0.13}, {"part": "py", "count": 1, "distances_Å": {"Nb–N": 2.367}, "Hirshfeld_charge_e": 0.22}], "angles_degrees": {"Cl–Nb–Cl": [89, 97, 166], "Cl–Nb–N": [83, 180]}, "zero_point_energy_eV": 2.703, "atoms_Å": "Nb 0.000 0.000 0.000; Cl -1.700 -1.068 -1.157; Cl 1.938 1.099 0.639; Cl -0.935 -0.128 2.046; Cl 1.160 -2.005 0.088; Cl -0.922 2.036 -0.612; C 0.986 -0.928 -2.967; C 1.554 -0.892 -4.234; C 2.143 0.292 -4.674; C 2.137 1.396 -3.824; C 1.546 1.276 -2.572; N 0.982 0.135 -2.150; H 0.516 -1.834 -2.584; H 1.531 -1.786 -4.860; H 2.601 0.353 -5.665; H 2.584 2.348 -4.118; H 1.521 2.115 -1.876"}}, {"species": "NbCl5(py)⁺", "spin": "doublet", "⟨S²⟩_in_ωB97M-V": 0.76, "starts_relaxed": {"by the learned potential": 20, "by DFT": 3}, "in_ωB97X-D3(BJ)": {"parts": [{"part": "Nb", "count": 1, "Hirshfeld_charge_e": 0.75, "Hirshfeld_spin": 0.0}, {"part": "Cl", "count": 3, "distances_Å": {"Nb–Cl": 2.227}, "Hirshfeld_charge_e": -0.04, "Hirshfeld_spin": 0.0}, {"part": "Cl", "count": 2, "distances_Å": {"Nb–Cl": 2.449}, "Hirshfeld_charge_e": 0.02, "Hirshfeld_spin": 0.5}, {"part": "py", "count": 1, "distances_Å": {"Nb–N": 2.316}, "Hirshfeld_charge_e": 0.33, "Hirshfeld_spin": 0.0}], "angles_degrees": {"Cl–Nb–Cl": [62, 92, 94, 95, 98, 99, 106, 155], "Cl–Nb–N": [80, 87, 172]}, "zero_point_energy_eV": 2.706, "atoms_Å": "Nb 0.000 0.000 0.000; Cl -1.501 -1.292 -1.018; Cl 2.247 0.605 0.765; Cl -0.762 -0.184 2.079; Cl 1.618 -1.811 0.320; Cl -0.628 2.100 -0.395; C 1.156 -0.987 -2.840; C 1.828 -0.980 -4.053; C 2.472 0.188 -4.462; C 2.417 1.307 -3.632; C 1.724 1.220 -2.433; N 1.097 0.094 -2.038; H 0.649 -1.888 -2.495; H 1.843 -1.885 -4.664; H 3.009 0.225 -5.414; H 2.906 2.245 -3.902; H 1.671 2.078 -1.763"}}, {"species": "NbCl5(py)⁻", "spin": "doublet", "⟨S²⟩_in_ωB97M-V": 0.75, "starts_relaxed": {"by the learned potential": 20, "by DFT": 2}, "in_ωB97X-D3(BJ)": {"parts": [{"part": "Nb", "count": 1, "Hirshfeld_charge_e": 0.56, "Hirshfeld_spin": 0.8}, {"part": "Cl", "count": 2, "distances_Å": {"Nb–Cl": 2.423}, "Hirshfeld_charge_e": -0.36, "Hirshfeld_spin": 0.06}, {"part": "Cl", "count": 1, "distances_Å": {"Nb–Cl": 2.347}, "Hirshfeld_charge_e": -0.32, "Hirshfeld_spin": 0.06}, {"part": "Cl", "count": 2, "distances_Å": {"Nb–Cl": 2.367}, "Hirshfeld_charge_e": -0.29, "Hirshfeld_spin": 0.0}, {"part": "py", "count": 1, "distances_Å": {"Nb–N": 2.349}, "Hirshfeld_charge_e": 0.05, "Hirshfeld_spin": 0.03}], "angles_degrees": {"Cl–Nb–Cl": [90, 92, 99, 161, 176], "Cl–Nb–N": [81, 88, 180]}, "zero_point_energy_eV": 2.661, "atoms_Å": "Nb 0.000 0.000 0.000; Cl -1.755 -1.353 -0.981; Cl 1.832 1.359 0.816; Cl -0.982 -0.111 2.129; Cl 1.387 -1.915 0.113; Cl -1.066 1.956 -0.804; C 0.852 -0.900 -2.991; C 1.407 -0.867 -4.268; C 2.119 0.265 -4.663; C 2.248 1.321 -3.761; C 1.660 1.206 -2.504; N 0.978 0.118 -2.133; H 0.278 -1.755 -2.629; H 1.275 -1.722 -4.936; H 2.567 0.323 -5.659; H 2.797 2.229 -4.020; H 1.731 1.997 -1.756"}}], "run_times": ["ωB97X-D3(BJ) relaxations of a neutral species, with its vibrations, and its single points in four functionals and with spin–orbit coupling, and its ions at that structure, its Hartree–Fock orbitals and its dipole in small fields, in PySCF, 2 runs (16 to 17 atoms): 1,899 to 3,214 s each on 16 vCPUs (AMD EPYC).", "search over the ions' shapes, conformers and spins, with the learned potential OrbMol-v2, 4 runs (6 to 17 atoms): 20 to 84 s each on 4 vCPUs (AMD EPYC).", "ωB97X-D3(BJ) relaxations of a cation, with its vibrations, and its single points in four functionals and with spin–orbit coupling, in PySCF, 2 runs (16 to 17 atoms): 902 to 2,782 s each on 16 vCPUs (AMD EPYC, Intel Xeon).", "ωB97X-D3(BJ) relaxations of an anion, with its vibrations, and its single points in four functionals and with spin–orbit coupling, in PySCF, 2 runs (16 to 17 atoms): 1,900 to 2,926 s each on 16 vCPUs (AMD EPYC).", "search over shapes, conformers and spins, with the learned potential OrbMol-v2 (16 atoms): 62 s on 4 vCPUs (AMD EPYC).", "ωB97X-D3(BJ) relaxations of a neutral species, with its vibrations, and its single points in four functionals and with spin–orbit coupling, and its ions at that structure, its Hartree–Fock orbitals and its dipole in small fields, in PySCF, 2 runs (1 to 11 atoms): 20 to 590 s each on 4 vCPUs (AMD EPYC).", "ωB97X-D3(BJ) relaxations of a cation, with its vibrations, and its single points in four functionals and with spin–orbit coupling, in PySCF, 2 runs (1 to 11 atoms): 14 to 1,861 s each on 4 vCPUs (AMD EPYC, Intel Xeon).", "ωB97X-D3(BJ) relaxations of an anion, with its vibrations, and its single points in four functionals and with spin–orbit coupling, in PySCF (1 atoms): 13 s on 4 vCPUs (AMD EPYC).", "ωB97X-D3(BJ) relaxations of a neutral species, with its vibrations, and its single points in four functionals and with spin–orbit coupling, and its ions at that structure, its Hartree–Fock orbitals and its dipole in small fields, in PySCF (6 atoms): 851 s on 8 vCPUs (AMD EPYC).", "ωB97X-D3(BJ) relaxations of a cation, with its vibrations, and its single points in four functionals and with spin–orbit coupling, in PySCF (6 atoms): 815 s on 8 vCPUs (AMD EPYC).", "ωB97X-D3(BJ) relaxations of an anion, with its vibrations, and its single points in four functionals and with spin–orbit coupling, in PySCF (6 atoms): 1,328 s on 8 vCPUs (AMD EPYC).", "ωB97X-D3(BJ) relaxations of an anion, in PySCF (11 atoms): 216 s on 4 vCPUs (AMD EPYC)."]}